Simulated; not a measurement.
{"formula": "C9H6FNO2", "space_group": "P2_1/c", "property": "Bader charges", "method": {"name": "r²SCAN+rVV10, with Bader's analysis of the density", "program": "our DFT code", "known_error": "In our tests on over 100 crystals, our DFT code's and VASP's mean charges of an element differed by 0.01 e in the median, and by about 0.3 e at most, in perchlorates, where our DFT code's match a calculation with all the electrons."}, "notes": ["Sites are numbered by element in the order of the structure's list, and are given only where an element's atoms differ by 0.05 e or more.", "A Bader charge is not an oxidation state: in a salt it's usually smaller, and in an alloy it also counts how the atoms share the space.", "Our own script averages the atoms' charges, and gives any maximum of the density on a bond between two like atoms of a non-metal or metalloid to those atoms.", "The remaining notes are on the crystal's structure and ground state.", "In a crystal of molecules, the gap in r²SCAN+rVV10 was typically 35 to 45% narrower than by G₀W₀ in our tests."], "values": {"mean_charges_e": {"C": 0.33, "H": 0.26, "O": -1.25, "N": -1.36, "F": -0.7}, "charges_of_unlike_sites_e": {"C1": 0.02, "C2": 0.02, "C3": 0.46, "C4": 0.02, "C5": 0.0, "C6": 0.38, "C7": 0.49, "C8": 0.03, "C9": 1.58, "H1": 0.08, "H2": 0.08, "H3": 0.1, "H4": 0.13, "H5": 0.65, "H6": 0.51}, "mean_basin_volumes_Å3": {"C": 9.3, "H": 4.9, "O": 17.6, "N": 13.7, "F": 15.8}}, "structure": {"cell": {"a": 4.297, "b": 10.705, "c": 15.802, "beta": 98.39}, "sites": [["C", "4e", 0.0051, 0.0291, 0.2079], ["C", "4e", 0.0743, 0.6223, 0.4355], ["C", "4e", 0.1389, 0.5335, 0.3759], ["C", "4e", 0.15, 0.2131, 0.0891], ["C", "4e", 0.2351, 0.1195, 0.2331], ["C", "4e", 0.3015, 0.2099, 0.173], ["C", "4e", 0.3867, 0.7521, 0.2046], ["C", "4e", 0.4366, 0.1483, 0.3115], ["C", "4e", 0.4654, 0.0826, 0.3912], ["H", "4e", 0.0656, 0.0398, 0.7485], ["H", "4e", 0.2053, 0.2168, 0.5442], ["H", "4e", 0.204, 0.6195, 0.4994], ["H", "4e", 0.2079, 0.6995, 0.662], ["H", "4e", 0.3363, 0.5831, -0.0086], ["H", "4e", 0.3713, 0.64, 0.8161], ["O", "4e", 0.3204, 0.5168, 0.9003], ["O", "4e", 0.3426, 0.6337, 0.0455], ["N", "4e", 0.4675, 0.7117, 0.7863], ["F", "4e", 0.3597, 0.0539, 0.9024]], "relaxed_in": "r²SCAN+rVV10", "starting_structure": "a measured one from the Crystallography Open Database"}, "ground_state": {"method": "r²SCAN+rVV10", "program": "our DFT code", "energy_above_hull_meV_per_atom": 229, "magnetic_order": "none"}, "notes_on_the_results": {"notes": ["The remaining notes are on the crystal's structure and ground state.", "Its volume ends 8% smaller than in the measured structure from which it began. The calculation leaves out thermal and zero-point expansion."]}, "run_times": {"this_property": ["Our DFT code, r²SCAN+rVV10 single point with Bader charges (76 atoms, 56 k-points): 44 s on 16 vCPUs (Intel Xeon)."]}}